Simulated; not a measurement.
{"formula": "Ag3RhF6", "space_group": "P2_1/c", "property": "band gap under pressure", "method": {"name": "r²SCAN, from cells of slightly less and more volume with the shape and atoms relaxed, at 0 K", "program": "dft", "known_error": "In our tests of r²SCAN on nine mostly stiff crystals without moments, the gap's dE/d ln V was on average 1.0 eV from the measured one and its dE/dP 7 meV per GPa, though a soft crystal's error per GPa can be many times that."}, "notes": ["The remaining notes are on the crystal's structure and ground state.", "r²SCAN puts Cu's and Ag's filled d levels too high, so such a compound's gap is typically 1 to 2 eV too narrow, and can close."], "caution": "Some of these results are doubtful; see the notes after them.", "values": {"gap_slope_with_pressure_meV_per_GPa": 5.0, "gap_slope_with_log_volume_eV": -0.26, "least_direct_gap_slope_with_log_volume_eV": -0.26, "hydrostatic_bulk_modulus_GPa": 52.2}, "structure": {"cell": {"a": 5.704, "b": 6.183, "c": 9.381, "beta": 121.79}, "sites": [["Ag", "2a", 0, 0, 0], ["Ag", "4e", 0.2074, 0.0722, 0.7479], ["Rh", "2d", 0.5, 0, 0.5], ["F", "4e", 0.1669, 0.1651, 0.4521], ["F", "4e", 0.2652, 0.7359, 0.4212], ["F", "4e", 0.4072, 0.0644, 0.2683]], "relaxed_in": "r²SCAN", "starting_structure": "a guess, made by putting other elements into another crystal's structure, and relaxing or resizing it with learned potentials"}, "ground_state": {"method": "r²SCAN", "program": "dft", "energy_above_hull_meV_per_atom": 0, "band_gap_eV": 1.37, "magnetic_order": "none"}, "notes_on_the_results": {"notes": ["With 2% less and more volume (steps of 0.02 in ln V), and the shape and atoms relaxed, the pressure changes by +1.12 and −0.97 GPa, which is a bulk modulus of 52.2 GPa. Each 1% of volume changes a by 0.67%, b by −0.44% and c by 1.15%, and the angles too.", "The r²SCAN gap changes by +4 meV when squeezed and by −7 meV when stretched, so dE/d ln V is −0.26 eV and dE/dP is 5.0 meV per GPa.", "The gap stays direct, so the least direct gap has nearly the same slope.", "A slope of under 1 eV in the volume is within the method's error, so even its sign is unsure."]}, "run_times": {"this_property": ["r²SCAN relaxation in a fixed cell, 9 runs (20 atoms, 140 k-points): from 14 s (1 step) to 43 s (4 steps) on 16 vCPUs, summing to 4.0 min.", "r²SCAN single point with band energies, 3 runs (20 atoms, 36 k-points): from 5 s (bands at 55 k-points) to 10 s (bands at 58 k-points) on 16 vCPUs, summing to 22 s.", "Together these used 70 vCPU-minutes."]}}